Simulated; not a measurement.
{"material": "amorphous Hf₈₇Si₁₃ oxynitride with 7% N", "nominal_atomic_percent": {"Hf": 29.67, "N": 4.61, "O": 61.29, "Si": 4.43}, "how_its_cells_were_made": "The learned potential PET-MAD-S 1.6 cooled 6 melts of about 99 atoms (starting temperature 4100 to 4500 K) at 91 to 99 K/ps, with its pressure corrected to DFT's, to 45% of their starting temperature, and then to 300 K in a few ps. VASP, in r²SCAN+rVV10 without spin, then relaxed each glass's atoms and volume at 0 K. Springs kept the hot anions from pairing. So fast a quench leaves more disorder than a real glass has, and the composition may really crystallise or unmix.", "cell": "Number 6 of 6. One cell's values scatter about the glass's.", "atoms_in_the_cell": {"Hf": 31, "N": 6, "O": 61, "Si": 4}, "structure": {"method": "A learned potential's quench, last relaxed in r²SCAN+rVV10 by our DFT code.", "cubic_cell_side_angstrom": 10.712, "positions_angstrom": {"Hf": [[9.62, 4.62, 3.27], [4.3, 1.56, 5.18], [4.55, 1.27, 0.68], [1.97, 4.19, 8.21], [3.62, 6.58, 10.02], [4.81, 3.77, 2.87], [10.21, 1.76, 1.81], [1.64, 1.1, 9.73], [7.41, 3.16, 0.88], [1.18, 9.72, 1.24], [6.67, 7.19, 5.08], [9.08, 9.29, 3.86], [9.35, 6.19, 6.55], [9.09, 2.02, 7.38], [9.5, 4.53, 9.55], [5.72, 9.02, 10.47], [6.46, 5.85, 8.95], [3.57, 7.11, 2.91], [6.97, 6.68, 1.93], [0.34, 7.37, 9.19], [1.83, 4.64, 4.24], [10.7, 6.96, 1.57], [7.11, 4.12, 5.89], [8.71, 0.01, 9.93], [2.08, 10.04, 4.2], [7.05, 10.11, 6.93], [0.34, 9.95, 6.84], [2.17, 7.18, 6.64], [5.29, 1.84, 8.52], [1.9, 4.07, 1.26], [7.49, 1.42, 3.93]], "N": [[0.79, 5.49, 2.54], [3.3, 5.14, 2.46], [2.4, 0.84, 5.65], [7.15, 7.23, 10.66], [8.88, 6.58, 8.65], [3.35, 5.43, 7.45]], "O": [[8.56, 1.55, 0.48], [3.55, 1.99, 9.6], [7.36, 9.01, 8.7], [8.77, 4.14, 7.27], [1.05, 2.42, 0.48], [10.11, 2.66, 8.96], [1.97, 8.47, 2.71], [0.51, 3.14, 3.08], [5.15, 10.1, 1.58], [8.08, 10.53, 5.27], [5.08, 7.55, 9.03], [5.5, 0.73, 6.75], [1.24, 10.2, 8.57], [5.84, 0.21, 4.15], [10.68, 1.34, 6.31], [2.71, 0.04, 0.4], [3.58, 2.84, 1.49], [9.62, 8.71, 9.95], [7.4, 8.2, 3.29], [2.3, 8.97, 6.03], [7.16, 6.11, 6.82], [7.45, 1.23, 8.38], [4.96, 5.18, 10.0], [6.02, 8.64, 6.15], [4.12, 8.95, 3.9], [3.42, 3.24, 4.3], [10.63, 0.21, 0.16], [0.96, 0.36, 2.7], [6.02, 2.06, 2.13], [8.51, 2.9, 2.87], [7.99, 5.29, 4.57], [9.29, 10.49, 7.75], [8.18, 2.4, 5.58], [5.96, 2.37, 10.35], [4.34, 7.6, 0.94], [2.25, 4.87, 10.13], [8.93, 0.39, 2.93], [3.61, 0.6, 3.3], [5.24, 5.09, 5.5], [9.49, 3.85, 0.85], [4.04, 2.86, 6.88], [6.46, 4.72, 1.93], [8.89, 6.2, 2.19], [5.15, 0.01, 9.58], [1.33, 7.9, 0.24], [1.72, 2.17, 7.97], [5.47, 6.67, 3.42], [5.9, 4.03, 7.73], [0.43, 5.42, 8.01], [10.11, 8.77, 2.18], [0.18, 7.78, 7.06], [1.46, 3.59, 6.05], [5.96, 2.86, 4.57], [0.14, 9.61, 4.82], [2.61, 6.43, 4.78], [2.3, 7.46, 8.64], [10.56, 5.95, 10.55], [10.57, 5.31, 5.02], [7.43, 9.87, 0.36], [7.57, 4.41, 9.91], [8.69, 7.78, 5.46]], "Si": [[4.53, 4.44, 6.8], [1.46, 1.99, 6.35], [8.26, 7.87, 9.54], [4.81, 10.19, 3.15]]}}, "density": {"method": "The volume that VASP's r²SCAN+rVV10 gave after the learned potential's quench.", "known_error": "It was 4% from the measured density (root mean square) in 45 oxide glasses and dense films.", "g_per_cm3": 9.06}, "thermal_conductivity": {"method": "Calculated by the harmonic theory of Allen and Feldman, in r²SCAN+rVV10 without spin, by our plane-wave PAW DFT code. That relaxed the cell's atoms again at its volume, to 0.003 eV/Å, and found its force constants by perturbation theory, at 500 eV and Γ. They were interpolated to 4×4×4 wavevectors, with the long-ranged forces of the Born charges. A mode's diffusivity sums its couplings to the others by the heat flux, and we gave that sum's delta function a Gaussian's standard deviation of 1.1 meV, which is four spacings of the lower half of the modes. The modes have Bose–Einstein statistics, and the structure is frozen at every temperature. Anharmonicity, the long free paths of sound waves, any electrons' heat and a film's interfaces are left out.", "known_error": "It usually reads low, and it failed its check on films. For about 55 bulk oxide glasses at room temperature, it gave a median 0.8 of the measured value, and 0.65 to 1.1 for eight in ten. About a quarter of those were measured as diffusivities, which we multiplied by our own heat capacities. For 19 oxide and nitride films the median was 0.8 too, but that range was 0.5 to 1.6, and it predicted the changes between one laboratory's films no better than assuming none. In–Zn and In–Ga–Zn oxides read 0.45 to 0.75, and no oxide of Hf or Zr could be checked. Other temperatures are nearly unchecked, and the cold values can be much lower still, as Si₃N₄'s was at 100 K.", "cautions": ["Some of these results are doubtful; see the notes after them."], "at_300_k_w_per_m_k": 0.823, "along_x_y_and_z_at_300_k_w_per_m_k": [0.809, 0.85, 0.81], "by_temperature_w_per_m_k": {"100 K": 0.404, "150 K": 0.558, "200 K": 0.676, "250 K": 0.761, "300 K": 0.823, "400 K": 0.9, "500 K": 0.943, "600 K": 0.969}, "notes_on_the_results": {"cautions": ["In this cell, some interpolated modes away from Γ are imaginary, and are left out."]}}, "dielectric_response": {"method": "Perturbation theory in r²SCAN+rVV10 by our DFT code, on a shifted 2×2×2 mesh, with the ions' part from the harmonic modes at Γ. One soft mode can dominate that part in a cell.", "known_error": "These weren't themselves checked against measurements. In 356 oxide cells both constants were a median 2% above those of a method in VASP, whose static constant erred by about 25% against measured oxides. That one was 1.6 to 1.8 times too high for five of nine films with much La or Zr, and only 0.4 to 0.6 of the four highest measured constants, those of Nb₂O₅, SrTa₂O₆, LaLuO₃ and a bismuth borate.", "electronic_dielectric_constant": 4.53, "static_dielectric_constant": 19.9, "mean_born_charges_e": {"Hf": 4.97, "N": -2.91, "O": -2.46, "Si": 3.31}}, "run_times": ["r²SCAN+rVV10 relaxation, perturbation theory with a field and Allen–Feldman sums in our DFT code (102 atoms): 832 s on 16 vCPUs (AMD EPYC)."]}